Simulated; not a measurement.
{"formula": "Sr4Hf3TiO12", "space_group": "P-1", "property": "electric field gradients and quadrupole couplings", "method": {"name": "r²SCAN", "program": "dft", "known_error": "In our tests on 74 crystals, 83 quadrupole couplings of various elements lay typically 10% from the measured ones, and within 25% four times in five, though small ones can be far off."}, "notes": ["The gradients are for atoms at rest. Vzz is the tensor's principal value of largest size. A coupling is the size of eQVzz/h, for the isotope's tabulated quadrupole moment Q (Stone, IAEA, INDC(NDS)-0833, 2021). A site's number counts its element's sites in the structure's order.", "Spin–orbit coupling is left out, which can move the gradients at and beside Hf. In our tests it moved some heavy elements' by next to nothing, and Bi's in Bi₂Se₃ by over half.", "The remaining notes are on the crystal's structure and ground state.", "In a wide-gap oxide of Ti, V, Nb, Ta, Mo or W, the gap in r²SCAN is typically 0 to 15% below the measured edge of absorption, by our tests."], "caution": "Some of these results are doubtful; see the notes after them.", "values": {"sites": {"Sr1": {"Vzz_1e21_V_per_m2": 3.88, "asymmetry": 0.58, "isotope": "87Sr", "quadrupole_coupling_size_MHz": 28.6, "highest_NQR_line_MHz": 4.64}, "Sr2": {"Vzz_1e21_V_per_m2": 4.65, "asymmetry": 0.78, "isotope": "87Sr", "quadrupole_coupling_size_MHz": 34.3, "highest_NQR_line_MHz": 5.42}, "Hf1": {"Vzz_1e21_V_per_m2": 1.97, "asymmetry": 0.82, "isotope": "177Hf", "quadrupole_coupling_size_MHz": 160, "highest_NQR_line_MHz": 31.8}, "Hf2": {"Vzz_1e21_V_per_m2": -12.9, "asymmetry": 0.21, "isotope": "177Hf", "quadrupole_coupling_size_MHz": 1054, "highest_NQR_line_MHz": 225}, "Hf3": {"Vzz_1e21_V_per_m2": 13.7, "asymmetry": 0.25, "isotope": "177Hf", "quadrupole_coupling_size_MHz": 1115, "highest_NQR_line_MHz": 237}, "Ti": {"Vzz_1e21_V_per_m2": 0.49, "asymmetry": 0.69, "Vzz_axis": "at 47° to its shortest bond (to O)", "isotope": "49Ti", "quadrupole_coupling_size_MHz": 2.93, "highest_NQR_line_MHz": 0.597}, "O1": {"Vzz_1e21_V_per_m2": 0.95, "asymmetry": 0.97, "isotope": "17O", "quadrupole_coupling_size_MHz": 0.59, "highest_NQR_line_MHz": 0.157}, "O2": {"Vzz_1e21_V_per_m2": 1.14, "asymmetry": 0.15, "isotope": "17O", "quadrupole_coupling_size_MHz": 0.704, "highest_NQR_line_MHz": 0.21}, "O3": {"Vzz_1e21_V_per_m2": 1.02, "asymmetry": 0.7, "isotope": "17O", "quadrupole_coupling_size_MHz": 0.63, "highest_NQR_line_MHz": 0.175}, "O4": {"Vzz_1e21_V_per_m2": 1.13, "asymmetry": 0.78, "isotope": "17O", "quadrupole_coupling_size_MHz": 0.698, "highest_NQR_line_MHz": 0.192}, "O5": {"Vzz_1e21_V_per_m2": 1.25, "asymmetry": 0.2, "isotope": "17O", "quadrupole_coupling_size_MHz": 0.774, "highest_NQR_line_MHz": 0.23}, "O6": {"Vzz_1e21_V_per_m2": 1.36, "asymmetry": 0.71, "isotope": "17O", "quadrupole_coupling_size_MHz": 0.843, "highest_NQR_line_MHz": 0.234}}}, "structure": {"cell": {"a": 5.714, "b": 5.716, "c": 8.1, "alpha": 90.03, "beta": 90.09, "gamma": 89.94}, "sites": [["Sr", "2i", 0.0183, 0.5019, 0.7429], ["Sr", "2i", 0.4837, 1.0018, 0.2575], ["Hf", "1a", 0, 0, 0], ["Hf", "1b", 0, 0, 0.5], ["Hf", "1e", 0.5, 0.5, 0], ["Ti", "1h", 0.5, 0.5, 0.5], ["O", "2i", 0.0123, 0.9411, 0.251], ["O", "2i", 0.2053, 0.2952, 0.0282], ["O", "2i", 0.2434, 0.2693, 0.4732], ["O", "2i", 0.2693, 0.7561, 0.529], ["O", "2i", 0.2952, 0.7946, 0.9691], ["O", "2i", 0.5064, 0.5541, 0.2579]], "relaxed_in": "r²SCAN", "starting_structure": "a calculated one from the Materials Project"}, "ground_state": {"method": "r²SCAN", "program": "dft", "energy_above_hull_meV_per_atom": 12, "magnetic_order": "none"}, "notes_on_the_results": {"notes": ["Where the asymmetry is near 1, Vzz's sign and axis say little."]}, "run_times": {"this_property": ["r²SCAN single point with electric field gradients (20 atoms, 150 k-points): 13 s on 16 vCPUs (AMD EPYC)."]}}